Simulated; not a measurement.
{"formula": "PbInIO6", "space_group": "P312", "property": "refractive index and optical absorption", "method": {"name": "r²SCAN by independent particles, moved to HSE06's gap, without excitons, local fields, phonons or spin–orbit coupling", "program": "dft", "known_error": "In our tests on 54 crystals with direct gaps over 1.2 eV, it missed the refractive index measured below the gap by 3% on average, while Abbe numbers were about a quarter too high, and absorption near the edge was often only half the measured."}, "notes": ["If p, d or f levels of Pb and I form a band edge, spin–orbit coupling mixes them, which can brighten a weak or forbidden transition, though not one that parity forbids.", "The onsets share the error of HSE06's gap. In our tests on 31 oxides and halides of Zn, Cd, Ga, In, Ge, Sn or Sb, HSE06's gap was nearly always narrower than the measured one, by 0.55 eV on average.", "In our tests on five halides of Tl or Pb, HSE06's gap with the coupling was 0.4 to 1.0 eV narrower than the measured one.", "Coordinates of k are in the reciprocal axes of the conventional cell.", "The remaining notes are on the crystal's structure and ground state.", "The gap of an oxide of Zn, Cd, In or tetravalent Sn in r²SCAN is often half the real one.", "With spin–orbit coupling a gap in r²SCAN is usually too narrow, so it needn't be nearer the real one than the gap without."], "caution": "Some of these results are doubtful; see the notes after them.", "values": {"refractive_index_at_long_wavelengths": 2.02, "electronic_permittivity": 4.07, "refractive_index_at_589_nm": 2.09, "birefringence_at_long_wavelengths": 0.006, "birefringence_at_589_nm": 0.003, "abbe_number": 18, "onset_of_direct_absorption_at_1_per_μm_eV": 3.44, "onset_above_band_gap_eV": 0.38, "onset_of_direct_absorption_at_10_per_μm_eV": 3.77, "direct_absorption_at_589_nm_per_μm": 0, "efficiency_of_an_ideal_solar_cell_0.5_μm_thick_by_direct_absorption_percent": 1.3}, "structure": {"cell": {"a": 5.431, "c": 5.272}, "sites": [["Pb", "1a", 0, 0, 0], ["In", "1d", "1/3", "2/3", 0.5], ["I", "1f", "2/3", "1/3", 0.5], ["O", "6l", 0.3918, 0.0369, 0.7055]], "relaxed_in": "r²SCAN", "starting_structure": "a calculated one from the Alexandria database"}, "ground_state": {"method": "r²SCAN", "program": "dft", "energy_above_hull_meV_per_atom": 0, "magnetic_order": "none"}, "notes_on_the_results": {"notes": ["Every transition is moved up by 0.82 eV, which makes the least direct gap 3.42 eV, as in HSE06. The band gap in HSE06 is 3.06 eV, and without phonons nothing is absorbed between the two.", "The transition across r²SCAN's least direct gap, at a point near k = (0.66, −0.33, 0.19), is weak: its Kane energy 2|p|²/m is 0.92 eV, as a mean over polarisations (1.4 across c and 0.00 along c). The first transition at that point whose mean Kane energy is 1 eV or more lies 2.09 eV higher.", "The polarisations' onsets lie close together: their spread, from where one reaches 1 per μm to where all do, is 0.04 eV.", "Up to 10 eV, the mean ε₂, smoothed by 0.1 eV, has 6 peaks, of which the lowest in energy and the most prominent are 2.3 at 4.1 eV, 3.2 at 6.2 eV, 3.7 at 7.9 eV and 4.5 at 9.1 eV.", "Sunlight (AM1.5G) offers 1.6 mA/cm² above the band gap of 3.06 eV, of which a film 500 nm thick on a mirror, with no reflection at its front, absorbs 0.5 by direct transitions. With only the radiative loss of a perfect absorber with that gap, a film's efficiency would be 1.3%. With so indirect a gap a real film also absorbs with a phonon's help, as silicon does, and could be far more efficient.", "Spin–orbit coupling, which is left out, narrows the least direct gap by 0.32 eV, and may move the onsets by as much. A solar cell's efficiency could be far from this one."]}, "run_times": {"this_property": ["HSE06 single point with band energies (9 atoms, 81 k-points, bands at 6 k-points): 19 s on 16 vCPUs (Intel Xeon).", "r²SCAN single point with independent-particle optics, 2 runs (9 atoms, 150 k-points): 6 s (1 k-point for the optics, 16 empty bands) and 6.0 min (29 empty bands, k·p interpolation between the k-points) on 4 vCPUs.", "Together these used 30 vCPU-minutes."]}}